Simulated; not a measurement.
{"formula": "C8H8ClCuN2", "space_group": "P-1", "property": "effective masses", "method": {"name": "r²SCAN+rVV10 without spin–orbit coupling or phonons, as the bare bands' conductivity masses, averaged over each edge's carriers at 300 K", "program": "The DFT code and BoltzTraP2 26.3.1"}, "notes": ["A carrier's mass is the harmonic mean over directions.", "The distance to the next band is the least at one k-point, among the states within 0.1 eV of the edge.", "Values are capped at 50 mₑ. A heavier mass is only rough, and the interpolation's noise can make it far too light.", "Coordinates of k are in the reciprocal axes of the conventional cell.", "The remaining notes are on the crystal's structure and ground state.", "r²SCAN binds monovalent Cu in halides too weakly against divalent Cu and the metal, by 0.3 to 0.5 eV for each Cu atom in our tests against measurement. So it makes the real CuCl, CuBr and CuI unstable, and halides with less Cu too stable.", "r²SCAN+rVV10 puts Cu's and Ag's filled d levels too high, so such a compound's gap is typically 0.6 to 1.1 eV too narrow, and can close."], "structure": {"cell": {"a": 6.979, "b": 7.355, "c": 9.464, "alpha": 113.62, "beta": 97.05, "gamma": 102.53}, "sites": [["N", "2i", 0.1234, 0.2431, 0.9916], ["N", "2i", 0.2061, 0.4817, 0.9058], ["H", "2i", 0.0664, 0.0543, 0.6374], ["H", "2i", 0.0832, 0.7751, 0.3528], ["H", "2i", 0.1517, 0.9703, 0.287], ["H", "2i", 0.2067, 0.5516, 0.8314], ["H", "2i", 0.291, 0.3476, 0.315], ["H", "2i", 0.3857, 0.0358, 0.6039], ["H", "2i", 0.4809, 0.8868, 0.1174], ["H", "2i", 0.479, 0.2997, 0.5055], ["Cu", "1a", 0, 0, 0], ["Cu", "1g", 0, 0.5, 0.5], ["C", "2i", 0.0254, 0.8592, 0.2932], ["C", "2i", 0.0982, 0.286, 0.8676], ["C", "2i", 0.256, 0.4213, 0.1163], ["C", "2i", 0.3091, 0.5735, 0.0623], ["C", "2i", 0.3329, 0.4638, 0.2725], ["C", "2i", 0.4395, 0.7703, 0.1598], ["C", "2i", 0.4626, 0.6609, 0.3711], ["C", "2i", 0.4852, 0.1889, 0.6843], ["Cl", "2i", 0.1965, 0.7426, 0.7069]], "relaxed_in": "r²SCAN+rVV10", "starting_structure": "a measured one from the Crystallography Open Database"}, "values": {"electron_mass_mₑ": 11, "electron_masses_by_direction_mₑ": {"at 10° from the normal to the ab plane": 6.2, "at 7° from [110]": 19, "at 10° from [1−10]": 21}, "electron_density_of_states_mass_mₑ": 10, "effective_density_of_conduction_states_at_300_K_per_cm3": 8.3e+20, "conduction_bottom_at": "near k = (−0.57, 0.27, 0.1)", "distance_to_the_next_conduction_band_eV": 0.0, "hole_mass_mₑ": 3.7, "hole_masses_by_direction_mₑ": {"along [011]": 1.3, "at 6° from the normal to the bc plane": 43, "at 17° from [01−1]": "over 50"}, "hole_density_of_states_mass_mₑ": 8.4, "effective_density_of_valence_states_at_300_K_per_cm3": 6.1e+20, "valence_top_at": "zone-boundary point k = (0.5, −0.5, 0.5)", "distance_to_the_next_valence_band_eV": 0.16}, "ground_state": {"method": "r²SCAN+rVV10", "program": "dft", "energy_above_hull_meV_per_atom": 170, "magnetic_order": "none"}, "notes_on_the_results": {"notes": ["Holes, whose edge lies at the zone-boundary point k = (0.5, −0.5, 0.5): 1.30 mₑ along [011], 42.6 at 6° from the normal to the bc plane and 65 at 17° from [01−1], with a harmonic mean of 3.73. Their density-of-states mass, with all bands and valleys, is 8.37 mₑ. At the edge's own wavevector, the next band lies 0.36 eV lower. Among the states within 0.1 eV of the edge, that vertical distance falls to about 0.16 eV.", "The remaining notes are on the crystal's structure and ground state.", "Its volume ends 7% smaller than in the measured structure from which it began. The calculation leaves out thermal and zero-point expansion."], "on_the_method": {"known_error": "We have no test on crystals of molecules or on bands as narrow as its electrons' and holes', whose masses depend strongly on the functional, and whose real carriers often hop as small polarons."}}, "run_times": {"this_property": ["r²SCAN+rVV10 single point with band energies, 6 runs (40 atoms, 24 k-points): from 9 s (bands at 2 k-points) to 35 s (bands at 320 k-points) on 16 vCPUs (AMD EPYC), summing to 2.1 min.", "BoltzTraP2, band interpolation and Boltzmann transport (40 atoms, 8 bands, 513 irreducible k-points): 9 s on 4 vCPUs (AMD EPYC).", "Together these used 35 vCPU-minutes."]}}